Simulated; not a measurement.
{"formula": "Tl2BaZnF6", "space_group": "R-3", "property": "relaxed structure and formation energy", "method": {"name": "r²SCAN", "program": "our DFT code", "known_error": "On oxides and halides in our tests, it missed measured formation enthalpies by 0.07 eV per atom and volumes by 1% on average. Its competing phases and elements may have used any of our builds. Put on one zero, their energies agreed within 0.13 meV per atom in nine of ten, but about one magnetic run in fifty ended in another state."}, "notes": ["A learned potential took the relaxation's first steps, and DFT finished it. No distortion of lower symmetry was looked for, except any that an order of spins or orbitals brings, so the crystal may be unstable against one.", "The values with spin–orbit coupling rest on a further run, with no atom moved. All the others leave it out. In our tests on six compounds, our DFT code and VASP differed by 0.01 eV per atom on average in the coupling's effect on the formation energy.", "The hull is built from a list of measured and predicted phases of these elements, in the same method. Most of those were relaxed by a learned potential and then loosely by DFT, which in a few left the potential's cell as it was.", "Without spin–orbit coupling, which lowers free atoms of Tl, Pb, Bi and Po, the cohesive energy is too high.", "Our list of phases has no other structure of this formula, so none was compared.", "Without spin–orbit coupling, the gap in r²SCAN of a halide of Tl or Pb is typically about 10% too narrow.", "With spin–orbit coupling a gap in r²SCAN is usually too narrow, so it needn't be nearer the real one than the gap without."], "values": {"formation_energy_eV_per_atom": -2.745, "energy_above_hull_meV_per_atom": 65, "cohesive_energy_eV_per_atom": 4.04, "band_gap_eV": 4.58, "gap_is_direct": false, "least_direct_gap_eV": 4.65, "density_g_per_cm3": 6.65, "volume_Å3_per_atom": 18.12, "magnetic_order": "none", "formation_energy_with_spin_orbit_eV_per_atom": -2.708, "band_gap_with_spin_orbit_eV": 4.4, "least_direct_gap_with_spin_orbit_eV": 4.47, "dimensions_of_bonding": 3, "is_polar": false, "nearest_neighbours_Å": {"Zn–F": 2.05, "Ba–F": 2.58, "Tl–F": 2.66}, "neighbours": {"Tl": "6 F (3 at 2.66 and 3 at 2.86 Å)", "Ba": "6 F at 2.58 Å [BaF₆ octahedron, angles 78 to 102°]", "Zn": "6 F at 2.05 Å [ZnF₆ octahedron]", "F": "1 Zn at 2.05 Å, 1 Ba at 2.58 Å and 2 Tl at 2.66 and 2.86 Å"}, "shortest_distances_of_other_pairs_Å": {"Tl–Zn": 3.35, "Tl–Ba": 3.83}, "lowest_mixture_of_other_formulas": [{"formula": "Tl2ZnF4", "space_group": "I4/mmm", "share_of_atoms": 0.7, "formation_energy_eV_per_atom": -2.221, "structure_is_from": "OQMD"}, {"formula": "BaF2", "space_group": "Fm-3m", "share_of_atoms": 0.3, "formation_energy_eV_per_atom": -4.183, "structure_is_from": "the Materials Project"}], "energy_above_that_mixture_meV_per_atom": 65}, "structure": {"cell": {"a": 6.611, "c": 14.367}, "sites": [["Tl", "6c", 0, 0, 0.2669], ["Ba", "3a", 0, 0, 0], ["Zn", "3b", 0, 0, 0.5], ["F", "18f", 0.0617, 0.4586, 0.253]], "relaxed_in": "r²SCAN", "before_relaxation": {"source": "a calculated one from the Alexandria database", "space_group": "R-3", "cell": {"a": 6.691, "c": 14.867}, "sites": [["Tl", "6c", 0, 0, 0.2694], ["Ba", "3a", 0, 0, 0], ["Zn", "3b", 0, 0, 0.5], ["F", "18f", 0.0568, 0.4558, 0.251]]}}, "notes_on_the_results": {"notes": ["Through its 6 F, Tl shares a face with 1 Zn, edges with 3 Tl and 3 Ba, and corners with 3 Zn. Through its 6 F, Ba shares edges with 6 Tl, and corners with 6 Zn. Through its 6 F, Zn shares faces with 2 Tl, and corners with 6 Tl and 6 Ba.", "The formation energy is relative to hcp Tl, bcc Ba, hcp Zn and F₂ molecules.", "No moments survive from a start with parallel spins.", "The band gap is indirect, from the zone-boundary point k = (0, 0, 1.5) to the zone-boundary point k = (0, 0.5, 1). The least direct gap lies at the zone-boundary point k = (0, 0.5, 1). Here k is in the reciprocal axes of the conventional cell."]}, "run_times": {"relaxation_and_ground_state": ["The learned potential PET-MAD, first guess at the structure, which DFT may not use (10 atoms): 12 s on 4 vCPUs (AMD EPYC).", "Our DFT code, r²SCAN single point, 3 runs (10 atoms): from 7 s (50 k-points) to 17 s (6×6×6 k-mesh) on 4 vCPUs (Intel Xeon), summing to 40 s.", "Our DFT code, r²SCAN relaxation (10 atoms, 4×4×4 k-mesh, 5 steps): 22 s on 4 vCPUs (Intel Xeon).", "Our DFT code, r²SCAN single point with band energies, 3 runs (10 atoms, 4×4×4 k-mesh): from 15 s (bands at 41 k-points) to 22 s (bands at 80 k-points) on 4 vCPUs (Intel Xeon), summing to 53 s.", "Our DFT code, r²SCAN+SOC single point with band energies, 2 runs (10 atoms, 50 k-points): 5 s (bands at 10 k-points) and 12 s (with a search for the band edges over many further k-points) on 16 vCPUs (Intel Xeon).", "Together these used 13 vCPU-minutes."]}}